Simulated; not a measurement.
{"formula": "HoCl2F", "space_group": "Immm", "property": "refractive index and optical absorption", "method": {"name": "r²SCAN+rVV10 by independent particles, moved to HSE06's gap, without excitons, local fields, phonons or spin–orbit coupling", "program": "our DFT code", "known_error": "We have no test with 4f electrons held in the core, and in our tests on 54 other crystals with direct gaps over 1.2 eV, it missed the refractive index measured below the gap by 3% on average."}, "notes": ["Local fields would lower the index and the absorption most for light polarised perpendicular to its layers. In our tests on four layered semiconductors, that index less the one within the layers was 0.2 to 0.6 too high, so a large birefringence may be half the real one, and a small one many times too small or of the wrong sign. The 4f electrons of Ho are held in the core, so every transition from or to them is missing, and the real crystal can absorb light below these onsets.", "The onsets rest on HSE06's gap, which is too narrow in such halides, and leave out excitons, which lower a real edge and so take back part of that error. In our tests on five, that gap lay from 1.5 eV under the measured edge of absorption to 0.3 above it.", "Coordinates of k are in the reciprocal axes of the conventional cell.", "The remaining notes are on the crystal's structure and ground state.", "Ho is calculated as trivalent, with its 4f electrons held in the core, so their moment and levels are left out. Its PAW file is pslibrary's, regenerated with an added f projector that was set by agreement with VASP.", "The gap in r²SCAN+rVV10 is usually too narrow, but the 4f levels that are left out, above all Pr's and Tb's, can really lie inside a wide gap, and make the real one narrower still."], "caution": "The crystal's structure or ground state is in some doubt; see the notes after the results.", "values": {"refractive_index_at_long_wavelengths": 1.69, "electronic_permittivity": 2.85, "refractive_index_at_589_nm": 1.71, "refractive_index_at_589_nm_by_polarisation": {"along a": 1.79, "along b": 1.61, "along c": 1.73}, "birefringence_at_long_wavelengths": 0.161, "birefringence_at_589_nm": 0.174, "abbe_number": 46, "onset_of_direct_absorption_at_1_per_μm_eV": 6.17, "onset_above_band_gap_eV": 0.44, "onset_of_direct_absorption_at_10_per_μm_eV": 6.59, "direct_absorption_at_589_nm_per_μm": 0, "efficiency_of_an_ideal_solar_cell_0.5_μm_thick_by_direct_absorption_percent": 0.0}, "structure": {"cell": {"a": 3.948, "b": 4.28, "c": 11.376}, "sites": [["Ho", "2a", 0, 0, 0], ["Cl", "4j", 0.5, 0, 0.1536], ["F", "2d", 0.5, 0, 0.5]], "relaxed_in": "r²SCAN+rVV10", "starting_structure": "a calculated one from the Alexandria database"}, "ground_state": {"method": "r²SCAN+rVV10", "program": "our DFT code", "energy_above_hull_meV_per_atom": 54, "magnetic_order_without_4f_moments": "none"}, "notes_on_the_results": {"notes": ["Every transition is moved up by 0.92 eV, which makes the least direct gap 5.96 eV, as in HSE06. The band gap in HSE06 is 5.74 eV, and without phonons nothing is absorbed between the two.", "The transition across r²SCAN+rVV10's least direct gap, at the zone-boundary point k = (0, 0, 1), is forbidden or nearly so: its Kane energy 2|p|²/m is under 0.01 eV. The first transition at that point whose mean Kane energy is 1 eV or more lies 0.69 eV higher.", "Some polarisation reaches 1 per μm at 6.04 eV, and at 7.41 eV all of them do, a spread of 1.37 eV. By axis, it is first reached at 6.49 eV along a, 7.41 eV along b and 6.04 eV along c.", "Up to 13 eV, the mean ε₂, smoothed by 0.1 eV, has peaks of 1.7 at 6.9 eV, 3.2 at 8.5 eV, 4.1 at 9.4 eV and 4.4 at 10.9 eV.", "The remaining notes are on the crystal's structure and ground state.", "The crystal lies 54 meV per atom above another structure of this formula, one built by analogy with a form of TbCl₂F, in space group C2/c."]}, "run_times": {"this_property": ["Our DFT code, HSE06 single point with band energies (4 atoms, 64 k-points, bands at 10 k-points): 99 s on 16 vCPUs (Intel Xeon).", "Our DFT code, r²SCAN+rVV10 single point with independent-particle optics (4 atoms, 200 k-points, 100-point k-mesh for the optics, 40 bands, k·p interpolation between the k-points): 24 s on 4 vCPUs (Intel Xeon).", "Our DFT code, r²SCAN+rVV10 single point with independent-particle optics (4 atoms, 200 k-points, 1 k-point for the optics, 16 empty bands): 11 s on 4 vCPUs (Intel Xeon).", "Together these used 29 vCPU-minutes."]}}